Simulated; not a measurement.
{"formula": "Fe2Ni3Pt3", "space_group": "Pmmm", "property": "magnetocrystalline anisotropy and orbital moments", "method": {"name": "r²SCAN with spin–orbit coupling, in the projected form, by second variation, summed by tetrahedra", "program": "dft", "known_error": "On 20 ferromagnetic metals in our tests, given their measured structures and orders, it had the measured easy direction for 16 and the anisotropy constant within a factor of two for 10, but another order can reverse its sign. r²SCAN has no unique form for spins that can tilt. On 60 random magnets with small cells, in the DFT code but with smearing, older PAW data and coarser k-meshes, the spin–orbit part in its multicollinear form, which we trust less, differed from the projected form's by a median of 21%, and had the other sign for 6. In the projected form, second variation came within 10% of self-consistent runs for 56 of the 58 of those that had both."}, "notes": ["The anisotropy field is 2K/M, the magnetic hardness is √(K/μ₀M²), and the bound on the energy product is for a coercivity as large as that field.", "With so heavy an element, second variation can be a third off a self-consistent result.", "The anisotropy is for 0 K, and includes the dipolar energy. We haven't tested the orbital moments against measurements.", "An element's sites are numbered as they come in the structure.", "The remaining notes are on the crystal's structure and ground state.", "r²SCAN puts the magnetic metals Cr, Fe and Co too low in energy beside many of their compounds, so one that has been made can seem unstable, most of all where that element is among its competing phases.", "r²SCAN can give a metal moments that are too large, or that the real one lacks, and can choose the wrong order."], "values": {"anisotropy_constant_MJ_per_m3": 1.63, "anisotropy_energy_meV_per_magnetic_atom": 0.21, "easy_axis": "c", "hard_axis": "a", "direction_is_clear_of_the_k_point_error": true, "anisotropy_field_T": 3.5, "magnetic_hardness_parameter": 1.22, "bound_on_the_energy_product_kJ_per_m3": 276, "spin_magnetisation_T": 1.18, "orbital_moments_μB": {"spins along c": {"Fe": 0.079, "Ni1": 0.043, "Ni2": 0.049, "Ni3": 0.018, "Pt1": 0.104, "Pt2": 0.095}, "spins along b": {"Fe": 0.074, "Ni1": 0.045, "Ni2": 0.021, "Ni3": 0.015, "Pt1": 0.095, "Pt2": 0.101}}}, "structure": {"cell": {"a": 3.643, "b": 3.767, "c": 7.525}, "sites": [["Fe", "2q", 0, 0, 0.2399], ["Ni", "1b", 0.5, 0, 0], ["Ni", "1e", 0, 0.5, 0], ["Ni", "1g", 0, 0.5, 0.5], ["Pt", "1d", 0.5, 0, 0.5], ["Pt", "2t", 0.5, 0.5, 0.2403]], "relaxed_in": "r²SCAN", "starting_structure": "a calculated one from the Alexandria database"}, "ground_state": {"method": "r²SCAN", "program": "dft", "energy_above_hull_meV_per_atom": 8, "magnetic_order": "ferromagnetic"}, "notes_on_the_results": {"notes": ["Spin–orbit coupling is added to the collinear state by second variation. In r²SCAN the spin moments within atomic spheres are Fe 3.41, Ni1 0.92, Ni2 0.95, Ni3 0.92, Pt1 0.43, Pt2 0.42 μB. The magnetic atoms are taken to be those of Fe, Ni1, Ni2 and Ni3.", "The easiest direction is c. Spins along b cost 0.211 meV per magnetic atom more, and along a, the hardest, 0.532. The barrier between the first two is K = 1.63 MJ/m³, to within about 0.09 from the k-points and how they are summed.", "In meV per magnetic atom, the energy along b less that along c is made of +0.187 from spin–orbit coupling in second variation with smearing, +0.021 from removing the smearing and +0.003 from the dipolar fields between the atoms (without a sample's shape). Half the change in each element's spin–orbit energy is Fe +0.132, Ni −0.015, Pt +0.056. That splits what two elements cause together equally between them, and would add up to the first part if second order were exact.", "Orbital moments are means over a site's atoms, projected on orthogonalised (Löwdin) atomic orbitals, in second variation, and positive where parallel to the atom's spin.", "The dipolar part is summed over the spin density of the run without spin–orbit coupling. It leaves out each atom's field on itself, taking an atom to be all the points that lie nearest to it.", "In its projected form, r²SCAN sees the spin density only along the direction that is being tested, so a tilt of the spins away from that direction has no exchange field.", "The finest k-mesh has 13,230 points. The directions' energies are summed on it by tetrahedra, which have no smearing but converge more slowly with the k-mesh. The density, the spin and orbital moments and the elements' shares have a Gaussian smearing of 0.1 eV. The PAW data and the cutoff, of 627 eV, are the defaults of the DFT code."]}, "run_times": {"this_property": ["r²SCAN single point (8 atoms, 490 k-points, spin-polarised): 61 s on 4 vCPUs (Intel Xeon).", "NumPy and SciPy, dipolar sum over the spin density: 7 s on 4 vCPUs (Intel Xeon).", "r²SCAN single point with force-theorem magnetic anisotropy, continued from the converged state, 2 runs (8 atoms, 490 k-points, spin-polarised): 8.9 min (3,920-point k-mesh for the non-self-consistent bands) and 22 min (13,230-point k-mesh for the non-self-consistent bands) on 4 vCPUs (Intel Xeon).", "Together these used 2.1 vCPU-hours."]}}